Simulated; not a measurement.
{"formula": "KH4F5", "space_group": "I4_1/a", "property": "point defect", "of": {"defect": "K vacancy"}, "method": {"name": "r²SCAN supercell at one k-point, searched from several starting structures in PBEsol, corrected for its size, and set against HSE06's band edges", "program": "VASP 6.6.1, with our DFT code for the band edges and the permittivity, and pydefect 0.10.1 for the correction", "known_error": "This sort of defect wasn't checked systematically, but donors' levels deeper than 0.1 eV were 0.4 eV from measured ones on average, and anion vacancies' 0.6 eV, and localised holes were up to 0.8 eV too deep; formation energies were 0.5 eV off for Schottky and Frenkel pairs, nearly all in halides, and a like calculation of neutral oxygen vacancies was 0.8 eV off."}, "notes": ["Charges from +1 to −1 were calculated, in a supercell of 100 atoms whose images lie 11.7 Å apart. There, at one mean-value k-point, away from Γ, VASP relaxed five defect structures with PBEsol, and then, with r²SCAN, the best at each charge that the defect held. A relaxation stops, often at its first step in the second functional, once it is predicted to gain under 4 meV more in the first or 8 meV in the second, and that gain is counted. One that runs out of steps may have up to 50 meV left. The size correction (after Kumagai and Oba) uses a static permittivity of 3.5 to 3.9 by axis.", "The remaining notes are on the crystal's structure and ground state.", "The gap of a halide in r²SCAN is typically 25 to 35% too narrow, by our tests."], "caution": "Some of these results are doubtful; see the notes after them.", "structure": {"origin_choice": 2, "cell": {"a": 6.215, "c": 12.791}, "sites": [["K", "4a", 0, 0.25, 0.125], ["H", "16f", 0.1218, 0.0961, 0.6885], ["F", "4b", 0, 0.25, 0.625], ["F", "16f", 0.2045, 0.4927, 0.2714]], "relaxed_in": "r²SCAN", "starting_structure": "a measured one from the Crystallography Open Database"}, "values": {"host_band_gap_eV": 9.95, "stable_charges": [0, -1], "further_charges_may_be_stable": true, "transition_levels": [{"charges": "0/-1", "above_valence_band_eV": 3.94, "below_conduction_band_eV": 6.0, "kind": "hole localised at the defect"}], "formation_energy_with_fermi_level_at_valence_band_top_eV": {"0": 0.93, "-1": 4.87}, "formation_energy_with_fermi_level_in_mid_gap_eV": -0.1, "growth_for_these_energies": {"favours_the_defect": "most", "chemical_potentials_from_elements_at_0_K_eV": {"K": -5.76}, "in_equilibrium_with": ["F₂ gas at 1000 K and 1 bar", "solid HF from our own calculations"]}, "opposite_growth": {"chemical_potentials_from_elements_at_0_K_eV": {"K": -3.93}, "in_equilibrium_with": ["H₂ gas at 1000 K and 1 bar", "solid KH₃F₄ from the Materials Project"], "adds_to_formation_energy_eV": 1.84}, "unpaired_electrons": {"0": 1, "-1": 0}, "capture_of_a_carrier": {"charge_before": 0, "captures": "electron", "zero_phonon_line_eV": 6.0, "relaxation_energy_eV": 3.64, "mean_phonon_energy_meV": null, "huang_rhys_factor": null, "classical_barrier_to_nonradiative_capture_eV": null, "emission_peak_if_radiative_eV": 2.36, "emission_width_at_300_K_eV": 1.76}}, "ground_state": {"method": "r²SCAN", "program": "our DFT code", "energy_above_hull_meV_per_atom": 0, "magnetic_order": "none"}, "notes_on_the_results": {"notes": ["Aligned by the mean electrostatic potential, HSE06's valence-band top lies 1.17 eV below r²SCAN's, and its conduction-band bottom 0.29 eV above r²SCAN's, whose gap is 8.48 eV with the supercell's settings. Unless it is said below, a deep level stays put while those edges move, so its depth changes by that edge's shift.", "At the level (0/−1) the hole is localised on a pair of F that were 3.29 Å apart. Its energy is taken from the orbital that it empties, in the distorted cell with that orbital filled, since r²SCAN would spread it out, and moves with the valence-band top from r²SCAN to HSE06. It isn't known whether the defect can turn positive, since no starting structure put a second hole into the first one's distortion.", "At a charge of −1, its 8 nearest F (at first 2.72 Å away) move about 0.2 Å outwards, and its 8 nearest H (at first 3.29 Å away) move about 0.05 Å outwards. At a charge of 0 the defect has the localised hole. It is shared by two F, which close from 3.29 to 1.92 Å and hold 58% and 40% of its orbital. Two other bonds of 1.52 Å, each between one F and one H, shorten by between 0.35 and 0.38 Å.", "At a charge of 0 the defect can capture an electron from the conduction-band bottom, which frees 6.00 eV. The atoms then rearrange, by 8.6 amu^½ Å in mass-weighted distance, and give 3.64 eV to phonons, so the emission peaks at 2.36 eV. Of that relaxation, 0.58 eV is the correction for the cell's size, mostly for the ions' polarisation beyond it. The motion and its forces are only those within the cell. An atom moves by 1.5 Å or more, so that distance is too long if a like site lies nearer. By the forces that set off that motion, the phonons' mean energy is 153 meV, and so the Huang–Rhys factor is 24. That makes the band 1.76 eV wide at half its height in the cold, and 1.76 eV at 300 K. The two states' parabolas cross 0.38 eV up, which is the classical barrier to capture without light. Any error in HSE06's gap passes into these energies. One pair of parabolas doesn't describe so long a move, so the phonons' energy, the Huang–Rhys factor and the barrier can't be trusted. In our tests in GaN, this method's emission peaks were 0.15 to 0.9 eV too low.", "By this method a hole also traps itself in the perfect crystal, by 2.93 eV, so no more than the rest of its depth binds it to the defect.", "F₂ and H₂ are taken as no richer than at 1000 K and 1 bar, and all else is at 0 K. With the Fermi level less than 5.07 eV below the conduction-band bottom its energy is below zero, so it would form until it had pushed the Fermi level back.", "HSE06 often makes so wide a gap too narrow, by a few tenths of an eV or, in the widest, by over 2 eV, so levels may lie further from one edge or both than is given, and one just inside the true gap may be missed. The edges' error also passes into the formation energies of charged states, and of those with a shallow or localised carrier.", "The remaining notes are on the crystal's structure and ground state.", "Its volume ends 8% smaller than in the measured structure from which it began, which is beyond the usual error."]}, "run_times": {"this_property": ["Our DFT code, r²SCAN single point, 2 runs (20 atoms): 7 s (36 k-points) and 15 s (144 k-points) on 4 vCPUs (AMD EPYC).", "Our DFT code, HSE06 single point with band energies (20 atoms, 3×3×3 k-mesh, bands at 1 k-point): 23 s on 16 vCPUs (AMD EPYC).", "Our DFT code, r²SCAN single point with band energies (20 atoms, 75 k-points, bands at 4 k-points): 7 s on 4 vCPUs (AMD EPYC).", "Our DFT code, r²SCAN DFPT Γ-point phonons, permittivity and Born charges with their ground state (20 atoms, 36 k-points, further k-points of its own for the field's response): 20 s on 16 vCPUs (AMD EPYC).", "pydefect, finite-size charge corrections, 15 runs: 2 to 3 s each on 4 vCPUs (AMD EPYC), summing to 34 s.", "Its runs, timed or not, include those on the perfect crystal, and any on an element, but not those behind its hull of competing phases."]}}